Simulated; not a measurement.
{"what": "Modifying a surface, as before an etch: H replaced by Cl, on Ge(100)-(2×1), with one H on each dimer atom", "coverage": "4 exchanges in the cell, which is 3.1 per nm², or 1/2 for each (1×1) cell of the unreconstructed face", "series": "The coverage changes, through 1, 2, 4, 6 and 8 in the cell.", "method": "Plane-wave PAW DFT in our DFT code, with a smooth cutoff centred on 570 eV, a Γ-centred 3×3 mesh, a dipole correction, and Gaussian smearing of 0.02 eV, extrapolated to zero. Slabs and gases were relaxed in r²SCAN+rVV10. RPBE, rev-vdW-DF2 and HSE06 are single points on the r²SCAN+rVV10 structures and lattice, and of those only rev-vdW-DF2 has dispersion. The cell keeps the untreated lattice, so a modified layer can be strained. Energies have no zero-point, thermal or spin–orbit terms, and none is a barrier. Each slab's energy had a search for lower electronic states, spin-polarised ones included (a lighter one in HSE06). Each gas is the lowest of a few shapes, in each functional's own lowest spin, which needn't be the measured ground state.", "starting_surface": "Ge₅₆H₂₄, over 128.0 Å². The slab was cut from the bulk crystal, with 7 atomic layers and an H-capped back. The lowest 2 layers and their H are held.", "search": "Basin hopping with short anneals, on the learned potentials PET-MAD-XS and PET-MAD-S (1.6), which have no spin, tried 7,454 structures, with the added atoms on the surface, in its bonds and beneath it. The lowest structures on like materials, from other starting surfaces and with other added elements were also tried here, first on a learned potential. The surface's own atoms could move, but none was added or lost beyond the exchange, which fixes only the net composition. A structure didn't count if a molecule had come off (but for a hydride that hydrogen bonds hold), if two like added atoms had bonded, if one lay among the held atoms, or if it stood over 6 Å above the starting top. DFT calculated 16 of them and relaxed 8, with PET-MAD-S choosing the optimiser's steps. The lowest in this cell needn't be the real surface's form, nor one that it can reach.", "known_errors": "This kind's check against measurements passed for structures, and missed for energies and levels. In r²SCAN+rVV10, 25 bond lengths of adatoms on metals, Si and Ge were off by a mean 1.3% (0.03 Å), and the commonest site was right in all 30 layers, though for I on Ni(100) the lowest structure was a rebuilt one, and not the measured overlayer. It overbound H, O, Cl and I on metals by a mean 12% of the bond to the free atom (0.41 eV in 14 cases, against a mark of 8%), and by 28% in the four with a halogen. On those 14, rev-vdW-DF2 erred by 12% and RPBE by 5%. They take the lowest calculated coverage, which can be below the measured one. In r²SCAN+rVV10, eight changes of a work function, ionisation energy or electron affinity were off by a mean 38% (0.51 eV, against a mark of 25%), and 11 of 12 measured signs were right. The largest error was 87% (2.6 eV), for O on diamond, where the search found a rebuilt layer that the real surface needn't have. No binding energy was checked on a semiconductor. Against nine measured enthalpies of reactions among main-group gases, the bare electronic energies were off by a mean 2% (0.16 eV) in r²SCAN+rVV10, 8% in RPBE, 5% in rev-vdW-DF2 and 2% in HSE06. Against four of tungsten's fluorides, which also lack spin–orbit coupling, r²SCAN+rVV10 overbound by a mean 7% (0.9 eV). Removal energies haven't been checked against measurements, and aren't etch rates. They can jump by several eV between coverages, with how well the hole heals. Of about 1,600 whose remaining atoms another calculation also reached, a fifth were over 10% lower with the rest in its lowest known form. RPBE's removal energies can be far below the others'. In one test each on Si, TiN and HfO₂, relaxing the slabs in RPBE at its own volume raised them by 1, 5 and 19% (up to 0.65 eV), which closed under a fifth of that difference. A second search, twice as hard and from another seed, ended over 0.05 eV a cell above or below the first in 3 of 78 plain overlayers, and in 33 of 76 rebuilt layers. Those 33 differed by a median 3% of the mean reaction energy (0.04 eV), and four by over 10%. On the same structures and one k-point, VASP differed from our DFT code by a mean 0.7% in both 173 reaction energies (0.01 eV) and 100 removal energies (0.03 eV).", "lowest_structure_in_r²SCAN+rVV10": "The added atoms lie on the surface, and break none of its back bonds.", "reaction_energies_eV (negative is downhill)": [{"reaction": "H(surface) + HCl(g) → Cl(surface) + H₂(g)", "mean_from_the_starting_surface": {"r²SCAN+rVV10": -0.68, "RPBE": -0.53, "rev-vdW-DF2": -0.71, "HSE06": -0.49}, "methods_on_its_sign": "they agree", "mean_from_2_to_4_in_the_cell": {"r²SCAN+rVV10": -0.66, "RPBE": -0.48, "rev-vdW-DF2": -0.67, "HSE06": -0.46}}, {"reaction": "H(surface) + 1/2 Cl₂(g) → Cl(surface) + 1/2 H₂(g)", "mean_from_the_starting_surface": {"r²SCAN+rVV10": -1.64, "RPBE": -1.43, "rev-vdW-DF2": -1.57, "HSE06": -1.47}, "methods_on_its_sign": "they agree"}], "taking_off_an_atom": {"about": "The energy to take one atom of the surface into the gas, alone or with ligands from within 5 Å. PET-MAD-S ranked up to 12 unlike atoms that have enough within that reach, mostly with only their own and the nearest others, and DFT relaxed what the easiest of those left behind. That had no further search, so each value is an upper bound on its reaction's energy in this cell. A lone atom was taken from a modified site. Bonds and moves are net changes, since a like atom can drop into the hole. Only these products were tried.", "from_this_surface": [{"leaves_as": "GeCl(g)", "its_unpaired_electrons_in_r²SCAN+rVV10": 1, "energy_eV": {"r²SCAN+rVV10": 5.08, "RPBE": 3.67, "rev-vdW-DF2": 4.34, "HSE06": 4.83}, "methods_on_the_sign": "they agree", "bonds_cut": {"Ge–Ge": 3}, "its_ligands": "It had 1 of its 1 ligand already.", "atoms_tried": 3, "largest_move_of_the_rest_Å": 1.38}, {"leaves_as": "GeCl₂(g)", "its_unpaired_electrons_in_r²SCAN+rVV10": 0, "energy_eV": {"r²SCAN+rVV10": 4.16, "RPBE": 2.63, "rev-vdW-DF2": 3.25, "HSE06": 3.72}, "methods_on_the_sign": "they agree", "bonds_cut": {"Ge–Ge": 3, "Ge–H": 1, "Ge–Cl": 2}, "net_bonds_gained_by_the_rest": {"Ge–H": 1}, "its_ligands": "It had none of its 2 ligands, and took 2 from other atoms.", "atoms_tried": 1, "largest_move_of_the_rest_Å": 1.99}], "from_the_starting_surface": [{"leaves_as": "GeH(g)", "its_unpaired_electrons_in_r²SCAN+rVV10": 1, "energy_eV": {"r²SCAN+rVV10": 5.78, "RPBE": 4.53, "rev-vdW-DF2": 5.07, "HSE06": 5.62}, "methods_on_the_sign": "they agree", "bonds_cut": {"Ge–Ge": 3}, "its_ligands": "It had 1 of its 1 ligand already.", "atoms_tried": 3, "largest_move_of_the_rest_Å": 1.47, "with_the_rest_in_its_lowest_known_form": {"about": "Another calculation reached a lower structure of the remaining atoms, by taking GeI off the surface with H replaced by I (1 in the cell). Getting there from this one may take several hops, which weren't calculated.", "energy_eV": {"r²SCAN+rVV10": 5.58, "RPBE": 4.3, "rev-vdW-DF2": 4.84, "HSE06": 5.41}}}]}, "the_modified_layer": {"about": "All in r²SCAN+rVV10, as means over each group. For the surface's own atoms, two numbers are the values before and after the modification. Bonds are judged by distance. A back bond joins two of the starting surface's atoms, other than H and terminal groups, and counts as broken once it's 25% longer or another atom has gone into it. ICOHP (more negative for a stronger covalent bond, and not a bond energy) and the bond order ICOBI come from our DFT code's own, still provisional projection, and compare only between bonds of the same elements. Bader's charges are left out where their basins are in doubt. Löwdin's depend on the projection, and show only trends.", "added_atoms": [{"atoms": "4 Cl, bonded to 1 Ge", "height_over_those_Å": 2.03, "Bader_charge_e": -0.55, "Löwdin_charge_e": -0.24, "Cl–Ge": {"length_Å": 2.177, "ICOHP_eV": -6.21, "ICOBI": 0.87}}], "lowest_and_highest_added_atom_over_the_starting_top_Å": [0.53, 0.53], "mean_distance_to_the_nearest_like_added_atom_Å": {"Cl": 5.62}, "the_surface's_atoms": [{"atoms": "4 Ge, bonded to 1 Cl of the added atoms", "rise_Å": -0.06, "Bader_charge_e": [0.31, 0.48], "change_of_Löwdin_charge_e": 0.22, "back_bonds_an_atom": {"before": 3.0, "kept": 3.0}, "kept_back_bonds": {"to": "Ge", "length_Å": [2.463, 2.468], "ICOHP_eV": [-5.08, -5.04], "ICOBI": [0.9, 0.856]}}], "broken_back_bonds_in_the_cell": 0}, "levels_eV": {"about": "The edges are the highest filled and lowest empty levels on the mesh, from the vacuum over the top face. The whole slab's are often states of its untreated back, so the upper half's take only levels with a third or more of their weight above about the starting slab's middle, and can jump by 1 eV or more as a level crosses that share. They are a thin slab's, which may be surface states, and aren't the bulk's ionisation energy or electron affinity.", "edges": {"r²SCAN+rVV10": {"before": {"whole_slab": [-4.92, -3.54], "upper_half": [-4.92, -3.54]}, "after": {"whole_slab": [-5.94, -4.54], "upper_half": [-5.94, -4.54]}}, "HSE06": {"before": {"whole_slab": [-5.09, -3.35], "upper_half": [-5.09, -3.35]}, "after": {"whole_slab": [-6.16, -4.38], "upper_half": [-6.16, -4.38]}}}, "rise_of_the_vacuum_level_over_the_held_atoms'_potential": {"r²SCAN+rVV10": 1.05, "RPBE": 1.0, "rev-vdW-DF2": 0.99, "HSE06": 1.09}}, "other_structures": {"others_that_r²SCAN+rVV10_relaxed_to_within_0.01_to_0.2_eV_a_cell": 3, "some_with_other_sites_or_bonds (which needn't be the next lowest)": [{"r²SCAN+rVV10_energy_above_this_one_eV_a_cell": 0.36, "added_atoms": "4 Cl bonded to 1 Ge. Broken bonds of the surface's own: 2. New ones: 2."}]}, "structure": {"about": "Relaxed in r²SCAN+rVV10, in Cartesian Å, and without its 56 deepest atoms.", "cell": [[11.313, 0.0, 0.0], [0.0, 11.313, 0.0], [0.0, 0.0, 30.0]], "added": ["Cl 8.47 8.51 13.24", "Cl 2.84 8.47 13.24", "Cl 2.81 2.85 13.24", "Cl 8.50 2.81 13.23"], "others": ["H 5.81 5.50 12.74", "H 0.16 11.16 12.73", "H 5.50 0.16 12.73", "H 11.16 5.82 12.73", "Ge 6.17 5.15 11.29", "Ge 0.51 10.80 11.29", "Ge 5.14 0.52 11.29", "Ge 10.80 6.17 11.29", "Ge 9.03 7.94 11.21", "Ge 3.37 2.29 11.21", "Ge 2.28 9.03 11.21", "Ge 7.94 3.38 11.21", "Ge 7.13 6.98 10.00", "Ge 1.47 1.33 10.00", "Ge 4.18 9.99 10.00", "Ge 4.33 4.19 10.00", "Ge 9.84 4.34 10.00", "Ge 9.99 9.84 10.00", "Ge 1.32 7.13 10.00", "Ge 6.98 1.47 10.00"]}, "run_times": ["r²SCAN+rVV10 relaxation of the starting surface in our DFT code, with other functionals' single points (80 atoms): 1,788 s on 16 vCPUs (Intel Xeon).", "r²SCAN+rVV10 relaxations of a gas in our DFT code, with other functionals' single points, 6 runs (2 to 3 atoms): 29 to 582 s each on 8 vCPUs (AMD EPYC).", "relaxations with the treatment undone, on the learned potential PET-MAD-S (1.6): 68 s on 16 vCPUs (Intel Xeon).", "r²SCAN+rVV10 relaxations of the surfaces that products leave behind, in our DFT code, with other functionals' single points, 2 runs (78 atoms): 6,630 to 8,204 s each on 16 vCPUs (Intel Xeon).", "HSE06 single points in our DFT code, from r²SCAN+rVV10's states, 2 runs (80 atoms): 100 to 132 s each on one H100.", "a look for atoms to remove, on the learned potential PET-MAD-S (1.6), 2 runs: 34 to 40 s each on 16 vCPUs (Intel Xeon).", "basin hopping on the learned potentials PET-MAD-XS and PET-MAD-S (1.6), 2 runs (80 atoms): 615 to 691 s each on 16 vCPUs (AMD EPYC).", "r²SCAN+rVV10 relaxations of a coverage's candidates in our DFT code, with other functionals' single points (80 atoms): 2,515 s on 16 vCPUs (Intel Xeon).", "relaxations with a learned potential, and not DFT, 3 runs (80 atoms): 1 s each on one shared H100."]}